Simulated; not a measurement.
{"formula": "C4H10AuO2PSe2", "space_group": "Iba2", "property": "band gap", "method": {"name": "HSE06, without phonons or spin–orbit coupling, but for the values that name the coupling", "program": "dft", "known_error": "In our tests on 150 semiconductors to which it gave 1 to 4 eV, HSE06 missed the measured gap by 0.3 eV on average, and was up to about 1 eV too narrow in ionic ones."}, "notes": ["The change that spin–orbit coupling makes to the gap is from HSE06 made self-consistent with it.", "HSE06's band edges weren't searched for again with the coupling, so its gap with that may really be narrower.", "In our tests on 16 gaps under 4 eV, HSE06 with the coupling was 0.2 eV narrower than measured on average, and it can be 1 eV narrower in an ionic crystal.", "Coordinates of k are in the reciprocal axes of the conventional cell."], "caution": "The crystal's structure or ground state is in some doubt; see the notes after the results.", "values": {"band_gap_eV": 2.51, "gap_type": "direct", "valence_top_at": "zone-boundary point k = (0.5, 0.5, 0)", "conduction_bottom_at": "zone-boundary point k = (0.5, 0.5, 0)", "least_direct_gap_eV": 2.51, "band_gap_with_spin_orbit_eV": 2.36, "least_direct_gap_with_spin_orbit_eV": 2.36}, "structure": {"cell": {"a": 8.687, "b": 18.321, "c": 11.77}, "sites": [["Au", "4a", 0, 0, -0.0004], ["Au", "4a", 0, 0, 0.2485], ["H", "8c", -0.0048, 0.3895, 0.2913], ["H", "8c", 0.0019, 0.2186, 0.5831], ["H", "8c", 0.0122, 0.1508, 0.9753], ["H", "8c", 0.0638, 0.274, 0.3986], ["H", "8c", 0.0585, 0.4481, 0.1799], ["H", "8c", 0.1127, 0.3103, 0.9475], ["H", "8c", 0.1115, 0.2428, 0.8388], ["H", "8c", 0.1847, 0.2942, 0.219], ["H", "8c", 0.2528, 0.3592, 0.1186], ["H", "8c", 0.224, 0.1241, 0.7655], ["C", "8c", 0.047, 0.3913, 0.2069], ["C", "8c", 0.06, 0.2024, 0.0065], ["C", "8c", 0.056, 0.2609, 0.917], ["C", "8c", 0.1991, 0.3524, 0.2018], ["P", "8c", 0.2266, 0.3799, 0.6049], ["O", "8c", 0.0562, 0.3538, 0.6283], ["O", "8c", 0.2204, 0.1907, 0.0376], ["Se", "8c", 0.1494, 0.1116, 0.2657], ["Se", "8c", 0.2237, 0.4752, 0.4935]], "relaxed_in": "r²SCAN+rVV10", "starting_structure": "a measured one from the Crystallography Open Database"}, "ground_state": {"method": "r²SCAN+rVV10", "program": "dft", "energy_above_hull_meV_per_atom": 108, "band_gap_eV": 1.9, "band_gap_with_spin_orbit_eV": 1.78, "magnetic_order": "none"}, "notes_on_the_results": {"notes": ["The remaining notes are on the crystal's structure and ground state.", "Its volume ends 7% smaller than in the measured structure from which it began. The calculation leaves out thermal and zero-point expansion.", "The ground state's band edges weren't searched for again with spin–orbit coupling, so its gap with that may be too wide."]}, "run_times": {"this_property": ["HSE06 single point with band energies, 2 runs (80 atoms, 9 k-points): 54 s (bands at 2 k-points) and 72 s (bands at 5 k-points) on 32 vCPUs (AMD EPYC).", "HSE06+SOC single point with band energies (80 atoms, 9 k-points, bands at 2 k-points): 7.7 min on 32 vCPUs (AMD EPYC).", "Together these used 5.2 vCPU-hours."]}}